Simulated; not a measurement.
{"formula": "Sr2ScO4", "space_group": "I4/mmm", "property": "magnetocrystalline anisotropy and orbital moments", "method": {"name": "r²SCAN with spin–orbit coupling, by second variation with a local stand-in for r²SCAN's exchange–correlation kernel in the spins' response", "program": "dft", "known_error": "On 20 ferromagnetic metals in our tests, given their measured structures and orders, it had the measured easy direction for 15 and the anisotropy constant within a factor of two for 10, but another order can reverse its sign."}, "notes": ["These values belong to the calculated collinear order, which may well not be the real one, and another order would have others.", "The finest k-mesh has 3,888 points, with 69 empty bands and a smearing of 0.1 eV.", "An element's sites are numbered as they come in the structure.", "The remaining notes are on the crystal's structure and ground state.", "r²SCAN can give a metal moments that are too large, or that the real one lacks, and can choose the wrong order."], "caution": "The crystal's structure or ground state is in some doubt; see the notes after the results.", "structure": {"cell": {"a": 4.085, "c": 12.607}, "sites": [["Sr", "4e", 0, 0, 0.3598], ["Sc", "2a", 0, 0, 0], ["O", "4c", 0, 0.5, 0], ["O", "4e", 0, 0, 0.1673]], "relaxed_in": "r²SCAN", "starting_structure": "a calculated one from the Alexandria database"}, "values": {"anisotropy_constant_MJ_per_m3": null}, "ground_state": {"method": "r²SCAN", "program": "dft", "energy_above_hull_meV_per_atom": 111, "magnetic_order": "ferromagnetic"}, "notes_on_the_results": {"notes": ["None of the figures below is given as a value, since it is an oxide or a halide that comes out as a metal, which is often false and then spoils the anisotropy.", "Spin–orbit coupling is added to the collinear state by second variation. In r²SCAN the spin moments within atomic spheres are O1 0.19, O2 0.31 μB. The net spin moment gives μ₀M = 0.11 T.", "The easy axis comes out as c. Spins at right angles to it, along a, cost 0.0000 meV per magnetic atom more, so K = 0.0001 MJ/m³, to within about 0.0134 from the k-points and their smearing.", "Orbital moments within atomic spheres, in second variation, with the spins along c and then along a, and positive where parallel to the atom's spin: O1 0.002 and 0.004; O2 0.006 and 0.005 μB.", "The remaining notes are on the crystal's structure and ground state.", "The crystal's carriers and moments are those of holes in its anions' p bands. A functional without exact exchange spreads such holes too far, and so can a hybrid on the same symmetric structure. A real crystal would probably trap them, on single anions or in bonds between two, and not be a magnetic metal."]}, "run_times": {"this_property": ["r²SCAN single point with force-theorem magnetic anisotropy (7 atoms, 486 k-points, spin-polarised): 45 s on 4 vCPUs (Intel Xeon).", "r²SCAN single point with force-theorem magnetic anisotropy (7 atoms, 486 k-points, 3,888-point k-mesh for the non-self-consistent bands, spin-polarised): 42 s on 16 vCPUs (AMD EPYC).", "pymatgen, Ewald sums of magnetic dipoles: 2 s on 4 vCPUs (AMD EPYC).", "Together these used 14 vCPU-minutes."]}}